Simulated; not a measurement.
{"formula": "MgGeO3", "space_group": "R-3", "property": "vacancy", "of": {"defect": "O vacancy", "charge": 0}, "method": {"name": "r²SCAN supercell, relaxed in a fixed cell", "program": "dft", "known_error": "In 25 pure metals the vacancy's energy was 0.3 eV from the measured one on average and up to 1.1 eV off, and O's in twelve oxides 0.8 eV and up to 1.9; no alloy or metallic compound was checked, and of magnetic compounds only two oxides, whose O vacancies were 0.3 and 0.9 eV too high."}, "notes": ["It is in a supercell of 130 atoms that repeats every 11.3 Å.", "In the compound the chemical potential of O is at most its element's, and wherever it is lower, the vacancy costs less by as much.", "Only the neutral defect was calculated, though in a crystal with a gap a charged one may cost less.", "The remaining notes are on the crystal's structure and ground state.", "The measured crystal that matches it was made under high pressure, and may be only metastable at normal pressure.", "A real form can lie above another if it is made at high pressure or temperature. DFT can also misrank two forms, as r²SCAN puts rutile above anatase, and hcp Co above bcc.", "The gap in r²SCAN is typically 20 to 30% too narrow, by our tests."], "caution": "The crystal's structure or ground state is in some doubt; see the notes after the results.", "values": {"formation_energy_with_its_atom_put_in_its_element_eV": 5.41, "the_same_with_no_atom_moved_eV": 5.91, "element_as": "O₂ molecules", "change_of_net_moment_muB": 0.0}, "structure": {"cell": {"a": 4.943, "c": 13.749}, "sites": [["Mg", "6c", 0, 0, 0.1415], ["Ge", "6c", 0, 0, 0.3463], ["O", "18f", 0.0175, 0.3759, 0.9227]], "relaxed_in": "r²SCAN", "starting_structure": "a measured one from the Crystallography Open Database"}, "ground_state": {"method": "r²SCAN", "program": "dft", "energy_above_hull_meV_per_atom": 9, "magnetic_order": "none"}, "notes_on_the_results": {"notes": ["Relaxing moves the nearest atoms: 2 Ge by between 0.33 Å inwards and 0.12 Å outwards; 2 Mg by 0.08 Å outwards on average.", "The crystal's gap in r²SCAN is 4.86 eV, and the vacancy leaves 2.0 electrons in it, about 1.8 eV above the valence band. Further filled levels lie up to about 0.2 eV above the valence band.", "A learned potential (PET-OMat) gave DFT its first guess, and found no other low minimum by pushing the atoms around this vacancy. From the undistorted crystal, DFT reached the same energy.", "The remaining notes are on the crystal's structure and ground state.", "The crystal lies 9 meV per atom above another structure of this formula, a measured one (COD 9000963) in space group C2/c."]}, "run_times": {"this_property": ["The learned potential PET-OMat, relaxations of a supercell with a vacancy (129 atoms, 1 defect position): 83 s on 16 vCPUs (Intel Xeon).", "r²SCAN relaxation in a fixed cell, 3 runs (2×2×2 k-mesh): from 68 s (129 atoms, 6 steps) to 1.9 min (129 atoms, 10 steps) on 16 vCPUs (AMD EPYC), summing to 4.3 min.", "r²SCAN single point, 6 runs (129 atoms): from 50 s (2×2×2 k-mesh) to 2.3 min (3×3×3 k-mesh) on 16 vCPUs (AMD EPYC), summing to 9.6 min.", "r²SCAN single point, 2 runs (10 atoms): 11 s (104 k-points) and 26 s (351 k-points) on 4 vCPUs (AMD EPYC).", "Together these used 4.1 vCPU-hours.", "Its runs, timed or not, include those on the perfect crystal, but not any shared ones behind its element's energy."]}}